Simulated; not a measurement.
{"formula": "BaCo3(P2O7)2", "space_group": "P2_1/c", "property": "magnetic ground state among collinear orders", "method": {"name": "r²SCAN+U (U = 2.3 eV on Co)", "program": "dft", "known_error": "On oxides and halides with a U in our tests, it told rightly whether a magnet has a net moment or is an antiferromagnet in 158 of 184, missed measured ordered moments by 0.3 μB on average, and gave an order to 10 of 11 that really have none. Its competing phases and elements may have used one too. Put on one zero, their energies agreed within 0.13 meV per atom in nine of ten, but about one magnetic run in fifty ended in another state."}, "notes": ["The moments are spins alone, and a site's is that within a sphere whose radius is about 0.4 of its atom's shortest bond.", "A label such as Co1 counts that element's sites, in the structure's order.", "In our tests on oxides, the gap in r²SCAN with a U missed measured ones by 0.5 eV on average, and was about as often too wide as too narrow."], "caution": "Some of these results are doubtful; see the notes after them.", "values": {"magnetic_order": "antiferromagnetic", "kind_of_order_is_decided_in_this_method": true, "net_moment_μB_per_formula_unit": 0.0, "site_moments_μB": {"Co1": [2.64, -2.64], "Co2": [2.64, -2.64], "O4": [0.03, -0.03], "O6": [0.05, -0.05], "O7": [0.04, -0.04]}, "list_of_orders": [{"order": "the ground state's order (spins opposed in none of the Co1–Co2 pairs at 3.24 Å, all at 4.83 Å and none of the Co2–Co2 pairs at 5.37 Å)", "energy_meV_per_magnetic_atom": -2.2}, {"order": "spins opposed in none of the Co1–Co2 pairs at 3.24 Å, all at 4.83 Å and all of the Co2–Co2 pairs at 5.37 Å", "energy_meV_per_magnetic_atom": -1.4}, {"order": "spins opposed in 1/4 of the Co1–Co2 pairs at 3.24 Å, 3/4 at 4.83 Å and half of the Co2–Co2 pairs at 5.37 Å", "energy_meV_per_magnetic_atom": -1.2}, {"order": "spins opposed in all of the Co1–Co2 pairs at 3.24 Å, all at 4.83 Å and none of the Co2–Co2 pairs at 5.37 Å", "energy_meV_per_magnetic_atom": -0.7}, {"order": "parallel spins", "energy_meV_per_magnetic_atom": 0}]}, "structure": {"cell": {"a": 7.598, "b": 7.847, "c": 9.68, "beta": 112.83}, "sites": [["Ba", "2a", 0, 0, 0], ["Co", "2b", 0.5, 0, 0], ["Co", "4e", 0.3158, 0.123, 0.4739], ["P", "4e", 0.1103, 0.0478, 0.6991], ["P", "4e", 0.3996, 0.703, 0.1964], ["O", "4e", 0.0897, 0.5076, 0.8105], ["O", "4e", 0.1265, 0.165, 0.5812], ["O", "4e", 0.1926, 0.6358, 0.1792], ["O", "4e", 0.2343, 0.1106, 0.8586], ["O", "4e", 0.361, 0.6268, 0.6176], ["O", "4e", 0.4784, 0.5765, 0.1149], ["O", "4e", 0.49, 0.2078, 0.134]], "relaxed_in": "r²SCAN+U (U = 2.3 eV on Co)", "starting_structure": "a measured one from the Crystallography Open Database"}, "ground_state": {"method": "r²SCAN+U", "program": "dft", "energy_above_hull_meV_per_atom": 0}, "notes_on_the_results": {"notes": ["By their coarse meshes of k-points, the list's energies can be several meV off.", "Spins are parallel out to 3.27 Å, and opposed in all of the Co1–Co2 pairs at 4.83 Å and in none at 5.06 Å. The spins form alternating (001) layers, 4.5 Å apart.", "This is the lowest state found from 19 collinear starts. The list's distances and energies, per Co, are from rougher runs with fewer k-points, on the structure relaxed from parallel spins. With the full k-points, and relaxed only where that promised a gain, this state lies 2.2 meV per Co below parallel spins. Relaxing this order promised next to no gain, so its structure is the one to which the parallel start relaxed. The list leaves out further states, from −1.0 up.", "The electrons with a U may settle in several states, and this is the lowest that a search found in this cell. A run that starts from free atoms' orbitals, with high parallel spins, ends instead in another insulating state. Before DFT's relaxation, which may have begun from a structure that a learned potential had relaxed, that lies 4 meV per atom above the lowest state that a search of the orbitals finds."]}}